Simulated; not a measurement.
{"formula": "Zr3Te2S4", "space_group": "P3m1", "property": "relaxed structure and formation energy", "method": {"name": "r²SCAN+rVV10", "program": "dft", "known_error": "On layered crystals in our tests, it missed measured formation enthalpies by 0.08 eV per atom and volumes by 1.9% on average. Its competing phases and elements may have used any of our builds. Put on one zero, their energies agreed within 0.13 meV per atom in nine of ten, but about one magnetic run in fifty ended in another state."}, "notes": ["The values with spin–orbit coupling rest on a further run, with no atom moved. All the others leave it out.", "The hull is built from a list of measured and predicted phases of these elements, in the same method. Most of those were relaxed by a learned potential and then loosely by DFT, which in a few left the potential's cell as it was.", "In our tests the cohesive energies of 22 transition metals missed by 0.4 eV per atom on average, and a compound carries its elements' errors in proportion.", "A label such as Zr1 counts that element's sites, in the structure's order.", "The formation energy is relative to ω-Zr (lower in r²SCAN+rVV10 than its usual form), trigonal Te and orthorhombic S₈.", "Our list of phases has no other structure of this formula, so none was compared."], "caution": "Some of these results are doubtful; see the notes after them.", "structure": {"cell": {"a": 3.773, "c": 18.615}, "sites": [["Zr", "1a", 0, 0, 0], ["Zr", "1a", 0, 0, 0.3061], ["Zr", "1a", 0, 0, 0.6511], ["Te", "1b", "1/3", "2/3", 0.4095], ["Te", "1b", "1/3", "2/3", 0.7543], ["S", "1b", "1/3", "2/3", 0.0751], ["S", "1c", "2/3", "1/3", 0.2356], ["S", "1c", "2/3", "1/3", 0.5801], ["S", "1c", "2/3", "1/3", 0.9246]], "relaxed_in": "r²SCAN+rVV10", "before_relaxation": {"source": "a calculated one, made by putting other elements into a structure from the Materials Project or the Crystallography Open Database and relaxing it with the learned potential PET-OMat", "space_group": "P3m1", "cell": {"a": 3.768, "c": 20.339}, "sites": [["Zr", "1a", 0, 0, 0], ["Zr", "1a", 0, 0, 0.322], ["Zr", "1a", 0, 0, 0.6603], ["Te", "1b", "1/3", "2/3", 0.4188], ["Te", "1b", "1/3", "2/3", 0.7569], ["S", "1b", "1/3", "2/3", 0.0693], ["S", "1c", "2/3", "1/3", 0.2566], ["S", "1c", "2/3", "1/3", 0.5945], ["S", "1c", "2/3", "1/3", 0.9304]]}}, "values": {"formation_energy_eV_per_atom": -1.536, "energy_above_hull_meV_per_atom": 14, "cohesive_energy_eV_per_atom": 5.45, "band_gap_eV": 0.0, "states_at_fermi_level_per_eV_per_atom": 0.12, "unenhanced_sommerfeld_coefficient_mJ_per_K2_per_mol_of_atoms": 0.29, "density_g_per_cm3": 4.76, "volume_Å3_per_atom": 25.5, "magnetic_order": "none", "formation_energy_with_spin_orbit_eV_per_atom": -1.535, "band_gap_with_spin_orbit_eV": 0.0, "states_at_fermi_level_with_spin_orbit_per_eV_per_atom": 0.15, "dimensions_of_bonding": 2, "is_polar": true, "nearest_neighbours_Å": {"Zr–S": 2.54, "Zr–Te": 2.9}, "neighbours": {"Zr1": "6 S at 2.59 Å [ZrS₆ octahedron, angles 86 to 94°]", "Zr2 and Zr3": "3 S at 2.54 to 2.55 Å and 3 Te at 2.90 to 2.91 Å [ZrS₃Te₃ octahedron, angles 81 to 96°]", "Te1 and Te2": "3 Zr at 2.90 to 2.91 Å", "S1 and S4": "3 Zr at 2.59 Å", "S2 and S3": "3 Zr at 2.54 to 2.55 Å"}, "shortest_distances_of_other_pairs_Å": {"Zr–Zr": 3.77}, "lowest_mixture_of_other_formulas": [{"formula": "ZrS2", "space_group": "P-3m1", "share_of_atoms": 0.667, "formation_energy_eV_per_atom": -1.796, "structure_is_from": "the Materials Project"}, {"formula": "ZrTe2", "space_group": "P-3m1", "share_of_atoms": 0.333, "formation_energy_eV_per_atom": -1.057, "structure_is_from": "the Materials Project"}], "energy_above_that_mixture_meV_per_atom": 14}, "notes_on_the_results": {"notes": ["DFT reaches this structure both by itself and after a learned potential has taken the relaxation's first steps. No distortion of lower symmetry was looked for, except any that an order of spins or orbitals brings, so the crystal may be unstable against one.", "The states at the Fermi level are averaged over about 0.1 eV. Its bands overlap so little that this average may be what gives it most of them, so they and the Sommerfeld coefficient are only rough.", "Through its 6 S, Zr1 shares edges with 6 Zr. Through their 3 Te and 3 S, Zr2 and Zr3 each share edges with 6 Zr.", "The strongest bonds, judged by their lengths, form layers, and the shortest contact between those is S–S at 3.70 Å.", "No lower state came from starting with parallel spins.", "It has no gap, as the valence and conduction bands overlap, by at least 0.18 eV.", "With spin–orbit coupling it has no gap, as the valence and conduction bands overlap by at least 0.31 eV. Without it there is none, as they overlap by at least 0.18 eV. The two overlaps come from different k-points, so a change in them needn't all be the coupling's.", "Its bands, in r²SCAN+rVV10, touch or overlap only slightly, and that functional can close a real gap."]}, "run_times": {"relaxation_and_ground_state": ["r²SCAN+rVV10 single point, 5 runs (9 atoms): from 10 s (36 k-points, spin-polarised) to 42 s (200 k-points, spin-polarised, light settings) on 4 vCPUs (Intel Xeon), summing to 93 s.", "r²SCAN+rVV10 relaxation, 4 runs (9 atoms): from 19 s (98 k-points, 4 steps) to 30 s (200 k-points, 6 steps) on 4 vCPUs (Intel Xeon), summing to 94 s.", "r²SCAN+rVV10 single point with band energies, 3 runs (9 atoms, 324 k-points): from 18 s (bands at 26 k-points) to 61 s (bands at 438 k-points) on 4 vCPUs (Intel Xeon 6975P-C), summing to 1.8 min.", "r²SCAN+rVV10 single point with density of states (9 atoms, 144 k-points, 1,152-point k-mesh for the density of states): 23 s on 4 vCPUs (AMD EPYC 9R14).", "r²SCAN+rVV10+SOC single point with density of states (9 atoms, 144 k-points, 1,152-point k-mesh for the density of states): 44 s on 16 vCPUs (AMD EPYC).", "r²SCAN+rVV10+SOC single point with band energies (9 atoms, 144 k-points, bands at 10 k-points): 30 s on 4 vCPUs (Intel Xeon Platinum 8488C).", "Together these used 35 vCPU-minutes."]}}